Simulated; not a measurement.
{"formula": "Fe4Pd5Pt4", "space_group": "I4/m", "property": "magnetic moments under pressure", "method": {"name": "r²SCAN, from cells of slightly less and more volume with the shape and atoms relaxed, at 0 K", "program": "dft", "known_error": "In our tests of r²SCAN on three strongly magnetic metals, the net moment's fall with pressure was within 12% of the measured one in two of them, but three times too small in YFe₂, and in 29 crystals whose d ln m/d ln V was 1 or more, another meta-GGA found no magnetic order in half, and typically differed by a factor of two in the rest."}, "notes": ["The values leave out spin–orbit coupling.", "The remaining notes are on the crystal's structure and ground state.", "r²SCAN puts the magnetic metals Cr, Fe and Co too low in energy beside many of their compounds, so one that has been made can seem unstable, most of all where that element is among its competing phases.", "r²SCAN can give a metal moments that are too large, or that the real one lacks, and can choose the wrong order."], "structure": {"cell": {"a": 9.707, "c": 3.974}, "sites": [["Fe", "8h", 0.1391, 0.2341, 0], ["Pd", "2a", 0, 0, 0], ["Pd", "8h", 0.3108, 0.4418, 0], ["Pt", "8h", 0.0912, 0.6209, 0]], "relaxed_in": "r²SCAN", "starting_structure": "a calculated one from the Alexandria database"}, "values": {"log_moment_slope_with_log_volume": 0.2, "hydrostatic_bulk_modulus_GPa": 204}, "ground_state": {"method": "r²SCAN", "program": "dft", "energy_above_hull_meV_per_atom": 14, "magnetic_order": "ferromagnetic"}, "notes_on_the_results": {"notes": ["With 2% less and more volume (steps of 0.02 in ln V), and the shape and atoms relaxed, in the same magnetic order, the pressure changes by +4.28 and −3.86 GPa, which is a bulk modulus of 204 GPa. Each 1% of volume changes a by 0.33% and c by 0.34%.", "The integral of the spin density's size, which is 1.40 μB per atom, changes by −0.40% when squeezed and by +0.38% when stretched, so d ln m/d ln V is 0.20. The net moment changes by −0.047 and +0.045 μB per formula unit."]}, "run_times": {"this_property": ["r²SCAN relaxation in a fixed cell, 7 runs (13 atoms, 648 k-points, spin-polarised): from 37 s (1 step) to 76 s (3 steps) on 16 vCPUs (Intel Xeon), summing to 6.5 min."]}}